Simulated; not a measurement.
{"formula": "C20H22F4I2N4O2", "space_group": "P-1", "property": "effective masses", "method": {"name": "r²SCAN+rVV10 without spin–orbit coupling or phonons, as the bare bands' conductivity masses, averaged over each edge's carriers at 300 K", "program": "The DFT code and BoltzTraP2 26.3.1"}, "notes": ["A carrier's mass is the harmonic mean over directions.", "The distance to the next band is the least at one k-point, among the states within 0.1 eV of the edge.", "A density-of-states mass gives the effective density of states at 300 K, and can lie under the conductivity mass where a band isn't parabolic.", "Spin–orbit coupling on its heavy atoms can change the masses markedly.", "Values are capped at 50 mₑ. A heavier mass is only rough, and the interpolation's noise can make it far too light.", "Coordinates of k are in the reciprocal axes of the conventional cell.", "The remaining notes are on the crystal's structure and ground state.", "In a crystal of molecules, the gap in r²SCAN+rVV10 was typically 35 to 45% narrower than by G₀W₀ in our tests.", "With spin–orbit coupling a gap in r²SCAN+rVV10 is usually too narrow, so it needn't be nearer the real one than the gap without."], "values": {"electron_mass_mₑ": 3.7, "electron_masses_by_direction_mₑ": {"at 2° from a": 1.9, "at 3° from the normal to the ac plane": 4.0, "at 3° from the normal to the ab plane": 37}, "electron_density_of_states_mass_mₑ": 3.2, "effective_density_of_conduction_states_at_300_K_per_cm3": 1.4e+20, "conduction_bottom_at": "zone-boundary point k = (0, 0.5, −0.5)", "distance_to_the_next_conduction_band_eV": 0.01, "hole_mass_mₑ": 7.8, "hole_masses_by_direction_mₑ": {"at 12° from the normal to the bc plane": 4.7, "at 12° from b": 5.9, "normal to the ab plane": "over 50"}, "hole_density_of_states_mass_mₑ": 5.4, "effective_density_of_valence_states_at_300_K_per_cm3": 3.2e+20, "valence_top_at": "zone-boundary point k = (0, 0, 0.5)", "distance_to_the_next_valence_band_eV": 0.06}, "structure": {"cell": {"a": 4.865, "b": 5.023, "c": 22.332, "alpha": 95.37, "beta": 92.71, "gamma": 91.36}, "sites": [["C", "2i", 0.0485, 0.4223, 0.0264], ["C", "2i", 0.1306, 0.6895, 0.586], ["C", "2i", 0.1858, 0.4338, 0.3397], ["C", "2i", 0.2596, 0.939, 0.5646], ["C", "2i", 0.2782, 0.5528, 0.7754], ["C", "2i", 0.3057, 0.1134, 0.251], ["C", "2i", 0.3591, 0.3486, 0.2885], ["C", "2i", 0.3482, 0.7905, 0.8103], ["C", "2i", 0.4405, 0.8747, 0.5118], ["C", "2i", 0.428, 0.4814, 0.7256], ["H", "2i", 0.0152, 0.5729, 0.5487], ["H", "2i", 0.0968, 0.0459, 0.3561], ["H", "2i", 0.0963, 0.0723, 0.5519], ["H", "2i", 0.1129, 0.4259, 0.7886], ["H", "2i", 0.1385, 0.9766, 0.2594], ["H", "2i", 0.2885, 0.5572, 0.6019], ["H", "2i", 0.239, 0.8511, 0.8505], ["H", "2i", 0.3225, 0.7572, 0.4749], ["H", "2i", 0.3823, 0.0491, 0.6018], ["H", "2i", 0.3839, 0.2959, 0.6976], ["H", "2i", 0.3912, 0.2514, 0.4746], ["O", "2i", 0.1636, 0.6746, 0.3566], ["N", "2i", 0.0528, 0.242, 0.3657], ["N", "2i", 0.4477, 0.0454, 0.2026], ["I", "2i", 0.2254, 0.6892, 0.1026], ["F", "2i", 0.1673, 0.7158, 0.9553], ["F", "2i", 0.2386, 0.2486, 0.0078]], "relaxed_in": "r²SCAN+rVV10", "starting_structure": "a measured one from the Crystallography Open Database"}, "ground_state": {"method": "r²SCAN+rVV10", "program": "dft", "energy_above_hull_meV_per_atom": 289, "magnetic_order": "none"}, "notes_on_the_results": {"notes": ["Holes, whose edge lies at the zone-boundary point k = (0, 0, 0.5): 4.65 mₑ at 12° from the normal to the bc plane, 5.86 at 12° from b and 13000 normal to the ab plane, with a harmonic mean of 7.77. Their density-of-states mass, with all bands and valleys, is 5.42 mₑ. At the edge's own wavevector, the next band lies 0.17 eV lower. Among the states within 0.1 eV of the edge, that vertical distance falls to about 0.06 eV."], "on_the_method": {"known_error": "We have no test on crystals of molecules or on bands as narrow as its electrons' and holes', whose masses depend strongly on the functional, and whose real carriers often hop as small polarons."}}, "run_times": {"this_property": ["r²SCAN+rVV10 single point with band energies, 4 runs (54 atoms, 25 k-points): from 13 s (bands at 50 k-points) to 36 s (bands at 320 k-points) on 16 vCPUs (AMD EPYC), summing to 1.7 min.", "BoltzTraP2, band interpolation and Boltzmann transport (54 atoms, 7 bands, 288 irreducible k-points): 3 s on 4 vCPUs (Intel Xeon).", "Together these used 27 vCPU-minutes."]}}